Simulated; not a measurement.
{"formula": "C2H8N2", "space_group": "P2_1/c", "property": "relaxed structure and formation energy", "method": {"name": "r²SCAN+rVV10", "program": "dft", "known_error": "On molecular and organic crystals with hydrogen in our tests, none with a Hubbard U, it put 14 formation energies 0.1 eV per atom below their measured enthalpies, and made volumes 5% too small, on average. Its competing phases and elements may have used any of our builds. Put on one zero, their energies agreed within 0.13 meV per atom in nine of ten, but about one magnetic run in fifty ended in another state."}, "notes": ["The hull is built from a list of measured and predicted phases of these elements, in the same method. Most of those were relaxed by a learned potential and then loosely by DFT, which in a few left the potential's cell as it was.", "The formation energy leaves out zero-point energy, which matters with so much hydrogen, and in our tests those of compounds rich in N–H bonds lay 0.06 to 0.19 eV per atom below their measured enthalpies.", "The cohesive energy is relative to free atoms, and not to free molecules.", "An organic compound can lie far above the hull and still keep, since its bonds change only over high barriers.", "A label such as H1 counts that element's sites, in the structure's order.", "The formation energy is relative to graphite, H₂ molecules and N₂ molecules.", "In a crystal of molecules, the gap in r²SCAN+rVV10 was typically 35 to 45% narrower than by G₀W₀ in our tests."], "structure": {"cell": {"a": 4.904, "b": 6.934, "c": 5.337, "beta": 114.89}, "sites": [["C", "4e", 0.0528, 0.0722, 0.1191], ["H", "4e", 0.0225, 0.0077, 0.2935], ["H", "4e", 0.0934, 0.6993, 0.444], ["H", "4e", 0.3946, 0.1976, 0.0529], ["H", "4e", 0.4999, 0.0153, 0.2679], ["N", "4e", 0.3657, 0.1341, 0.2138]], "relaxed_in": "r²SCAN+rVV10", "before_relaxation": {"source": "a measured one from the Crystallography Open Database", "space_group": "P2_1/c", "cell": {"a": 5.065, "b": 7.181, "c": 5.508, "beta": 115.07}, "sites": [["C", "4e", 0.0496, 0.0691, 0.1161], ["H", "4e", 0.0252, 0.0118, 0.2647], ["H", "4e", 0.0775, 0.677, 0.4394], ["H", "4e", 0.3806, 0.1899, 0.0775], ["H", "4e", 0.4814, 0.0275, 0.2722], ["N", "4e", 0.3524, 0.1331, 0.212]]}}, "values": {"formation_energy_eV_per_atom": -0.21, "energy_above_hull_meV_per_atom": 86, "cohesive_energy_eV_per_atom": 3.85, "band_gap_eV": 4.87, "gap_is_direct": false, "least_direct_gap_eV": 5.14, "density_g_per_cm3": 1.21, "volume_Å3_per_atom": 6.86, "magnetic_order": "none", "dimensions_of_bonding": 0, "is_polar": false, "nearest_neighbours_Å": {"H–N": 1.02, "C–H": 1.1}, "neighbours": {"C": "2 H at 1.10 Å (106° apart), 1 N at 1.46 Å and 1 C at 1.53 Å (N–C–C 115°)", "H1": "1 C at 1.10 Å", "H2": "1 C at 1.10 Å", "H3": "1 N at 1.03 Å, facing 1 N at 2.11 Å (N–H···N 167°)", "H4": "1 N at 1.02 Å, facing 1 N at 2.72 Å (N–H···N 156°)", "N": "2 H at 1.02 and 1.03 Å (107° apart) and 1 C at 1.46 Å"}, "lowest_mixture_of_other_formulas": [{"formula": "NH3", "space_group": "P2_13", "share_of_atoms": 0.667, "formation_energy_eV_per_atom": -0.365, "structure_is_from": "the Materials Project"}, {"formula": "CH4", "space_group": "I-43m", "share_of_atoms": 0.208, "formation_energy_eV_per_atom": -0.258, "structure_is_from": "the Materials Project"}, {"formula": "C", "share_of_atoms": 0.125}], "energy_above_that_mixture_meV_per_atom": 86}, "measured": ["Measured at 224 K: a = 5.065 Å, b = 7.181 Å, c = 5.508 Å and β = 115.07° (Budzianowski et al., Acta Crystallographica B, 2006; COD 2100664). The relaxed volume is 9.3% smaller. In the measured cell, the relaxed fractional coordinates put every atom but H within 0.07 Å of its measured place, and every H within 0.19 Å. A measured place of H is often rough, above all where it was found with X-rays, which hardly see H and put it too near the atom that it is bonded to.", "Measured: volume 6.70 Å³/atom (296 K, diffraction).", "Measured: volume 7.04 Å³/atom (296 K, diffraction).", "Measured: volume 7.48 Å³/atom (296 K, diffraction)."], "notes_on_the_results": {"notes": ["DFT reaches this structure both by itself and after a learned potential has taken the relaxation's first steps. No distortion of lower symmetry was looked for, except any that an order of spins or orbitals brings, so the crystal may be unstable against one.", "Its volume ends 9% smaller than in the measured structure from which it began. The calculation leaves out thermal and zero-point expansion.", "The strongest bonds, judged by their lengths, form separate C₂H₈N₂ groups, and the shortest contact between those is H–N at 2.11 Å. Between atoms other than H it is N–N at 3.11 Å.", "No other structure of this formula was found to lie lower.", "No moments survive from a start with parallel spins.", "The band gap is indirect, from a point near k = (0.23, 0.03, −0.35) to the zone-boundary point k = (0.5, 0, 0). The least direct gap lies at the zone-boundary point k = (0.5, 0, 0). Here k is in the reciprocal axes of the conventional cell."]}, "run_times": {"relaxation_and_ground_state": ["The learned potential PET-MAD, first guess at the structure, which DFT may not use (24 atoms): 14 s on 4 vCPUs (AMD EPYC).", "r²SCAN+rVV10 single point, 2 runs (24 atoms, 48 k-points, spin-polarised): 5 to 6 s each on 16 vCPUs (Intel Xeon).", "r²SCAN+rVV10 relaxation, 4 runs (24 atoms): from 6 s (40 k-points, 8 steps) to 9 s (48 k-points, 12 steps) on 16 vCPUs (AMD EPYC), summing to 29 s.", "r²SCAN+rVV10 single point with band energies, 3 runs (24 atoms, 60 k-points): from 3 s (bands at 20 k-points) to 7 s (bands at 146 k-points) on 16 vCPUs, summing to 14 s.", "Together these used 15 vCPU-minutes."]}}